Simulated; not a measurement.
{"formula": "K3NaSn3Se8", "space_group": "P4/nbm", "property": "the gap's shift by zero-point motion and by warming, and its slope", "method": {"name": "the gap with temperature, starting from the crystal as relaxed in r²SCAN+rVV10", "program": "ABINIT 10.8.3; the learned potential PET-OMAD; our DFT code; the learned potential PET-MAD", "settings": {"functional": "PBEsol"}, "run_in": "PBEsol", "by_quantity": ["band gap: r²SCAN+rVV10's gap plus its shift to 300 K, by PBEsol's harmonic phonons, and in part a learned potential's expansion of a structure that it relaxed and DFT didn't", "slope of the gap with temperature, zero-point shift of the gap: PBEsol's harmonic phonons, and in part a learned potential's expansion of a structure that it relaxed and DFT didn't"], "in_general": "Second-order perturbation theory (Allen, Heine and Cardona, non-adiabatic) shifts the ground state's band edges by PBEsol's or r²SCAN's harmonic phonons, corrected for long polar waves. Thermal expansion comes from a learned potential, which relaxes the crystal itself, and its effect from the ground state's method. Anharmonicity, spin–orbit coupling and excitons are omitted. PBE's zero-point shifts mostly lie within 25% of measured ones (Miglio and others, 2020), and slopes are usually too gentle. A run that names no functional takes r²SCAN where the tool allows that for the crystal, and otherwise PBEsol. In our tests on 15 crystals, r²SCAN's zero-point shifts were 40% over measured ones at the median. PBEsol's shifts are ABINIT's or Quantum ESPRESSO 7.5's, with our own pseudopotentials. r²SCAN's are VASP's, from displaced supercells. Our scripts join the sums and work out α, the expansion, supercells' force constants and, outside ABINIT, the longest waves."}, "caution": "Some of these results are doubtful; see the notes after them.", "values": {"zero-point_shift_of_the_gap_in_meV": -125, "shift_of_the_gap_at_300_K_from_the_static_crystal's_in_meV": -312, "change_of_the_gap_with_temperature_near_300_K_in_meV/K": -0.849, "change_of_the_gap_with_temperature_near_300_K_at_a_fixed_lattice_in_meV/K": -0.917, "zero-point_shift_of_the_gap_at_a_fixed_lattice_in_meV": -128, "shift_of_the_gap_at_300_K_at_a_fixed_lattice_in_meV": -336, "band_gap_at_300_K_in_eV": 1.53, "Fröhlich_coupling_α_of_the_more_strongly_coupled_carrier": 4.5, "electronic_permittivity_in_PBEsol": 6.0, "static_permittivity_in_PBEsol": 10.2, "mean_energy_of_the_polar_phonons_in_PBEsol_in_meV": 18}, "structure": {"origin_choice": 2, "cell": {"a": 8.1, "c": 13.712}, "sites": [["K", "2a", 0.25, 0.25, 0], ["K", "4g", 0.25, 0.25, 0.2743], ["Na", "2c", 0.75, 0.25, 0], ["Sn", "2d", 0.75, 0.25, 0.5], ["Sn", "4h", 0.75, 0.25, 0.2445], ["Se", "8m", 0.0671, 0.9329, 0.145], ["Se", "8m", 0.0837, 0.9163, 0.6232]], "relaxed_in": "r²SCAN+rVV10", "starting_structure": "a measured one from the Crystallography Open Database"}, "notes_on_the_results": {"notes": ["The gap with temperature, by the non-adiabatic theory of Allen, Heine and Cardona in ABINIT, with PBEsol's electrons and harmonic phonons in the ground state's own cell. Relaxed again in PBEsol, the atoms move by up to 0.03 Å. Between the ground state's band edges PBEsol has a gap of 1.42 eV.", "At a fixed lattice, zero-point motion moves the valence edge (at Γ) by +74 meV and the conduction edge (at Γ) by −54, and so the gap by −128. At 300 K these are +162, −174 and −336 meV.", "For comparison, the long-range field of polar phonons alone would bind a hole by 84 meV (α = 4.5, with ⟨√m⟩² = 5.7 electron masses), and an electron by 20 meV (α = 1.1, with ⟨√m⟩² = 0.31 electron masses). That is Fröhlich's αħω, with ε∞ = 6.0, ε₀ = 10.2 and a mean polar phonon of 18 meV.", "The phonons' mean energy is 15 meV. The atoms' root mean square displacements along one axis at 0 and 300 K are, in pm: Na 7.8 and 18.7; K 7.2 and 18.6; Se 5.2 and 15.5; Sn 4.4 and 14.8.", "The thermal expansion is by the quasi-harmonic approximation to first order, in the learned potential PET-OMAD, on a structure that the potential relaxed and DFT didn't. Put on the ground state's own cell, it changes the volume by +0.63% at 0 K and +3.02% at 300 K, by which temperature it has changed a by +1.24% and c by +0.51%. In r²SCAN+rVV10 that moves the gap by +3 and +23 meV, with a slope of +0.068 meV/K near 300 K. A second learned potential, PET-MAD, gives its own expansion, likewise of a structure that it relaxed, by which the gap in r²SCAN+rVV10 moves by +2 and +21 meV, with a slope of +0.063 meV/K. Such potentials' expansions are typically 10 to 20% off measurement, and they often err on which axis expands more.", "In all, the gap lies −125 meV from the static crystal's at 0 K, and −312 meV at 300 K. Near 300 K it changes by −0.849 meV/K: −0.917 by vibrations and +0.068 by expansion. With r²SCAN+rVV10's static gap of 1.84 eV, that leaves 1.53 eV at 300 K.", "The phonons were calculated on one mesh, 2×2×2, and interpolated to 12×12×8, with ABINIT's correction for longer polar waves. Halving the finer mesh moves the shifts at 0 and 300 K by 6 and 1 meV, and the slope by 0.05 meV/K. The sum's broadening, of 20 meV, makes the polar phonons' part of the slope a tenth or two too steep. Na and K move so far that anharmonicity, which is left out, probably matters at 300 K."], "on_the_method": {"caveats": ["Na and K move so far that anharmonicity, which is left out, probably matters at 300 K.", "A second learned potential, PET-MAD, gives its own expansion, likewise of a structure that it relaxed, by which the gap in r²SCAN+rVV10 moves by +2 and +21 meV, with a slope of +0.063 meV/K. Such potentials' expansions are typically 10 to 20% off measurement, and they often err on which axis expands more."]}}, "run_times": {"this_calculation": ["The learned potential PET-OMAD, relaxation, and quasi-harmonic phonons in supercells (30-atom unit cell): 6.1 min on 4 vCPUs (AMD EPYC).", "Our DFT code, r²SCAN+rVV10 single point, 7 runs (30 atoms, 75 k-points): 17 to 49 s each on 16 vCPUs, summing to 3.7 min.", "Our DFT code, r²SCAN+rVV10 single point with band energies, 10 runs (30 atoms, 18 k-points): from 10 s (bands at 5 k-points) to 84 s (bands at 21 k-points) on 16 vCPUs, summing to 5.5 min.", "The learned potential PET-MAD, relaxation, and quasi-harmonic phonons in supercells (30-atom unit cell): 8.9 min on 4 vCPUs (AMD EPYC)."]}}